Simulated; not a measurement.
{"material": "amorphous Sb₂₇Te₅₀Se₂₃", "family": "selector and phase-change alloys", "design": {"base": "Te", "second": "Sb", "second_percent": 27, "third": "Se", "third_percent": 23, "fourth": null, "fourth_percent": 0}, "nominal_atomic_percent": {"Sb": 27.0, "Se": 23.0, "Te": 50.0}, "method": "One cell of this glass, which learned potentials quenched from the melt and DFT then relaxed. One cell's values scatter about the glass's. The melts were cooled under a load, which was chosen to bring six trial glasses near their measured densities. So fast a quench leaves more disorder than a real glass has, and the composition may really crystallise or unmix. VASP then calculated the cells in r²SCAN+rVV10 at one k-point, without spin. A cell counts as relaxed if no force is over 0.15 eV/Å. A learned potential proposes how the ions follow a strain or a field, and directions in which it slides are pinned. That can leave one cell's modulus a fifth too high. The moduli are Voigt's averages, an upper bound. Neighbours are counted within 0.4 Å of the sum of their covalent radii but not across four-membered rings, and their means are over the atoms. The mean bond length averages each kind of bond's median. The formation energy is from the elements' crystals and molecules, whose runs had their own cutoff and k-meshes, with no correction. The electrons' responses are plain r²SCAN's. The spectrum is of independent electrons on a finer mesh, with the empty bands raised by HSE06's shift. Tauc's line is fitted where α is 100,000 to 400,000 per cm. The index is at 1550 nm, from that spectrum alone. The index leaves out the defects' absorption, below the Tauc gap or under 0.25 eV in r²SCAN. A nearly gapless cell's index can be a fifth from the others'.", "check_against_measurements": {"summary": "Against measurements on chalcogenide films and glasses, this method's mean error, and its root-mean-square error in a change, were: density 3% low and 4% (32 cases, and 1 with no value); Young's modulus 14% low and 20% (32 cases); index 7% high and 11% (18 cases); dielectric constant κ 4% high and 24% (8 cases, and 2 with no value); Tauc gap 22% low and 29% (27 cases). Over amorphous materials of all sorts, they were 1% high and 2% for 50 bond lengths, and 1% high and 13% for 53 coordination numbers. Between like materials the Tauc gap did no better than predicting no change. There were too few cases to judge dielectric constant κ. No formation energy or thermal conductivity was compared.", "properties": {"density": {"bar": "met", "least_change_taken_as_resolved": "10%"}, "Young's modulus": {"bar": "missed, with an error in a change of 20%, against a bar of 13% and 44% for predicting no change", "least_change_taken_as_resolved": "22%"}, "refractive index": {"bar": "missed, with an error in a change of 11%, against a bar of 3.5% and 22% for predicting no change", "least_change_taken_as_resolved": "13%"}, "mean bond length": {"bar": "missed, with an error in a change of 2.7% among films, against a bar of 2% and 22% for predicting no change", "least_change_taken_as_resolved": "4%"}, "mean coordination number": {"bar": "missed, with an error in a change of 13% (15% among films), against a bar of 10% and 69% for predicting no change", "least_change_taken_as_resolved": "17%"}}, "failed": {"Tauc gap, between like materials": "an error in a change of 29%, against a bar of 9% and 24% for predicting no change"}}, "atoms_in_the_cell": {"Sb": 26, "Se": 22, "Te": 48}, "density_g_per_cm3": 5.689, "youngs_modulus_gpa": 16.531, "mean_coordination": 2.458, "mean_bond_length_angstrom": 2.791, "formation_energy_ev_per_atom": -0.026, "refractive_index": 4.71, "tauc_gap_ev": 0.637, "bulk_modulus_gpa": 17.482, "shear_modulus_gpa": 6.157, "hse06_gap_between_levels_at_gamma_ev": 0.316, "failures": ["It gave no response to a field. Its gap in r²SCAN is under 0.25 eV, which is too narrow for a finite field."], "structure_from_the_learned_potential": {"cubic_cell_side_angstrom": 14.579, "positions_angstrom": {"Sb": [[3.642, 3.843, 5.577], [10.003, 11.579, 12.983], [8.675, 0.625, 11.961], [0.537, 6.017, 13.654], [3.144, 4.769, 1.577], [12.172, 13.85, 10.023], [9.074, 5.138, 1.719], [0.662, 1.448, 14.485], [0.368, 1.539, 7.352], [6.065, 6.716, 3.808], [2.422, 9.906, 3.109], [6.451, 2.006, 2.782], [0.215, 5.687, 6.349], [6.665, 3.338, 6.875], [5.612, 4.75, 13.039], [6.934, 6.64, 9.571], [12.26, 12.309, 6.459], [4.679, 0.687, 13.601], [2.793, 13.269, 1.071], [5.026, 14.228, 9.845], [11.926, 3.074, 13.097], [4.464, 9.076, 6.242], [9.307, 6.19, 5.983], [11.091, 7.102, 13.703], [2.212, 4.382, 9.803], [11.94, 7.544, 3.577]], "Se": [[12.908, 9.377, 5.612], [1.521, 13.71, 13.389], [10.97, 2.103, 10.923], [5.715, 9.425, 4.022], [3.754, 1.399, 11.271], [9.336, 13.126, 10.32], [12.936, 0.53, 0.632], [2.256, 10.372, 5.664], [9.819, 14.151, 14.042], [6.647, 2.411, 13.919], [6.687, 6.463, 7.005], [14.367, 2.398, 12.233], [3.473, 6.202, 4.145], [7.262, 4.171, 4.411], [9.943, 8.08, 7.704], [11.704, 5.653, 1.416], [11.99, 5.539, 5.237], [6.986, 1.387, 9.311], [12.553, 5.509, 12.159], [6.123, 6.086, 1.307], [12.417, 11.446, 8.941], [1.107, 3.302, 5.126]], "Te": [[9.744, 9.942, 0.854], [0.287, 4.401, 1.629], [12.86, 2.569, 4.091], [3.223, 1.912, 7.997], [0.929, 13.763, 5.693], [0.541, 14.521, 9.946], [11.925, 10.881, 2.246], [10.205, 1.798, 4.39], [6.468, 10.675, 0.651], [11.893, 0.479, 7.375], [13.704, 8.59, 14.301], [8.492, 12.195, 4.328], [3.995, 7.622, 12.336], [6.461, 13.695, 1.858], [11.808, 6.864, 8.877], [13.728, 9.896, 11.798], [4.718, 12.525, 3.718], [3.782, 14.437, 5.66], [6.932, 8.29, 13.745], [5.352, 4.324, 10.186], [13.954, 8.373, 7.668], [8.264, 14.005, 8.05], [8.982, 4.895, 13.466], [6.779, 0.797, 5.488], [13.996, 4.314, 8.724], [7.713, 9.617, 11.373], [9.118, 8.137, 3.801], [9.175, 4.905, 10.073], [3.585, 2.144, 2.864], [13.972, 0.196, 3.073], [0.603, 11.765, 2.078], [3.804, 10.966, 14.373], [5.795, 11.105, 7.688], [1.581, 7.092, 10.939], [0.664, 7.68, 2.796], [9.572, 11.43, 6.796], [10.454, 9.116, 11.31], [2.956, 5.95, 7.573], [1.592, 12.384, 8.537], [9.56, 2.266, 1.71], [4.516, 9.869, 9.845], [6.286, 13.296, 12.277], [9.489, 3.542, 7.683], [12.78, 12.239, 12.953], [2.582, 7.581, 0.481], [2.957, 3.818, 13.39], [10.847, 13.274, 3.391], [2.9, 11.791, 11.005]]}}, "structure_relaxed_by_dft": {"cubic_cell_side_angstrom": 14.765, "positions_angstrom": {"Sb": [[3.698, 4.147, 5.953], [10.032, 11.784, 13.146], [8.714, 0.618, 12.098], [0.527, 6.155, 13.8], [3.063, 4.626, 1.752], [12.289, 14.065, 10.077], [9.219, 5.159, 1.771], [0.66, 1.351, 14.599], [0.374, 1.647, 7.352], [6.153, 6.857, 3.815], [2.479, 10.082, 3.177], [6.604, 1.994, 2.933], [0.182, 5.799, 6.709], [6.837, 3.481, 6.914], [5.644, 4.859, 13.15], [7.047, 6.556, 9.782], [12.439, 12.445, 6.541], [4.795, 0.842, 13.828], [2.757, 13.24, 0.927], [5.074, 14.415, 10.061], [12.205, 3.138, 13.265], [4.512, 9.165, 6.234], [9.567, 6.237, 6.055], [11.341, 7.214, 13.962], [2.189, 4.341, 9.998], [12.169, 7.592, 3.629]], "Se": [[13.018, 9.492, 5.751], [1.443, 13.752, 13.532], [11.12, 2.112, 11.178], [5.635, 9.576, 3.935], [3.716, 1.365, 11.499], [9.472, 13.297, 10.44], [13.079, 0.574, 0.552], [2.118, 10.154, 5.743], [9.839, 14.307, 14.194], [6.82, 2.509, 13.98], [6.844, 6.48, 7.227], [14.59, 2.418, 12.345], [3.6, 6.337, 4.277], [7.283, 4.285, 4.456], [10.08, 8.171, 7.793], [11.868, 5.748, 1.462], [12.14, 5.6, 5.34], [7.016, 1.356, 9.445], [12.812, 5.647, 12.357], [6.311, 6.167, 1.347], [12.598, 11.654, 9.062], [1.201, 3.693, 5.28]], "Te": [[9.851, 10.087, 0.748], [0.276, 4.277, 1.666], [13.029, 2.736, 3.956], [3.16, 2.037, 8.145], [1.025, 14.147, 5.596], [0.528, 14.746, 9.907], [12.148, 10.89, 2.031], [10.457, 1.809, 4.466], [6.236, 10.641, 0.463], [12.022, 0.436, 7.406], [14.225, 8.802, 14.488], [8.736, 12.317, 4.342], [4.151, 7.708, 12.375], [6.44, 13.833, 1.964], [11.956, 7.18, 9.131], [13.759, 9.984, 11.885], [4.89, 12.616, 3.923], [3.855, 0.041, 5.612], [7.008, 8.437, 13.74], [5.379, 4.232, 10.355], [14.059, 8.675, 7.866], [8.341, 14.148, 8.236], [9.222, 5.171, 13.677], [6.978, 0.846, 5.544], [14.136, 4.307, 8.994], [7.746, 9.721, 11.326], [9.414, 8.221, 3.851], [9.361, 4.853, 10.193], [3.643, 2.018, 3.47], [14.135, 0.347, 2.977], [0.598, 12.015, 2.365], [3.545, 10.807, 14.415], [5.582, 11.47, 7.487], [1.618, 7.134, 11.224], [0.728, 7.854, 2.625], [9.741, 11.63, 6.896], [10.485, 9.224, 11.403], [2.836, 6.174, 7.954], [1.66, 12.686, 8.451], [9.608, 2.204, 1.822], [4.554, 10.045, 9.711], [6.316, 13.507, 12.488], [9.664, 3.516, 7.766], [12.854, 12.333, 13.03], [2.795, 7.33, 0.707], [3.108, 3.766, 13.743], [11.095, 13.226, 3.351], [2.847, 11.857, 10.918]]}}, "run_times": ["melt and quench on a learned NEP in LAMMPS, and an anneal on PET-MAD-S 1.6, 6 runs (96 to 102 atoms): 891 to 1,245 s each on 4 vCPUs (AMD EPYC).", "r²SCAN+rVV10 relaxation in VASP, 6 runs (96 to 102 atoms): 844 to 2,745 s each on 16 vCPUs (AMD EPYC, Intel Xeon).", "a step, with no result, 4 runs: 112 to 13,425 s each on 16 vCPUs (AMD EPYC).", "r²SCAN+rVV10 elastic constants in VASP, 6 runs (96 to 102 atoms): 1,264 to 1,963 s each on 16 vCPUs (AMD EPYC, Intel Xeon).", "HSE06 levels in VASP, 4 runs (96 to 102 atoms): 188 to 273 s each on 16 vCPUs (AMD EPYC).", "r²SCAN optical spectrum in VASP, 4 runs (96 to 102 atoms): 709 to 1,176 s each on 16 vCPUs (AMD EPYC)."]}